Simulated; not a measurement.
{"formula": "EuPdF6", "space_group": "R-3", "property": "relaxed structure and formation energy", "method": {"name": "r²SCAN", "program": "dft", "known_error": "On oxides and halides in our tests, it missed measured formation enthalpies by 0.07 eV per atom and volumes by 1% on average. Its competing phases and elements may have used any of our builds. Put on one zero, their energies agreed within 0.13 meV per atom in nine of ten, but about one magnetic run in fifty ended in another state."}, "notes": ["A learned potential took the relaxation's first steps, and DFT finished it. No distortion of lower symmetry was looked for, except any that an order of spins or orbitals brings, so the crystal may be unstable against one.", "The hull is built from a list of measured and predicted phases of these elements, in the same method. Most of those were relaxed by a learned potential and then loosely by DFT, which in a few left the potential's cell as it was.", "In our tests the cohesive energies of 22 transition metals missed by 0.4 eV per atom on average, and a compound carries its elements' errors in proportion.", "Our list of phases has no other structure of this formula, so none was compared.", "r²SCAN puts Eu's filled 4f levels too high, which narrows the gap of a compound of divalent Eu or closes it, and its volume can be 5% too small. It also binds trivalent Eu too weakly, by about 0.6 eV for each Eu atom beyond its usual error, in our test against measurement.", "Beside the open 4f shell of trivalent Ce, Eu or Yb, the gap in r²SCAN usually opens at the 4f levels, and was 4 to 8 times too narrow in our tests on five oxides.", "r²SCAN can choose the wrong magnetic order, or give one to a crystal that really has none."], "caution": "Some of these results are doubtful; see the notes after them.", "values": {"formation_energy_eV_per_atom": -2.649, "energy_above_hull_meV_per_atom": 90, "cohesive_energy_eV_per_atom": 4.09, "band_gap_eV": 0.29, "gap_is_direct": false, "least_direct_gap_eV": 0.36, "density_g_per_cm3": 4.94, "volume_Å3_per_atom": 15.63, "magnetic_order": "ferromagnetic", "kind_of_order_is_decided_in_this_method": true, "net_moment_μB_per_formula_unit": 7.0, "dimensions_of_bonding": 3, "is_polar": false, "nearest_neighbours_Å": {"Pd–F": 2.0, "Eu–F": 2.27}, "neighbours": {"Eu": "6 F at 2.27 Å [EuF₆ octahedron]", "Pd": "6 F at 2.00 Å [PdF₆ octahedron]", "F": "1 Pd at 2.00 Å and 1 Eu at 2.27 Å"}, "shortest_distances_of_other_pairs_Å": {"Eu–Pd": 3.99}, "lowest_mixture_of_other_formulas": [{"formula": "PdF3", "space_group": "R-3", "share_of_atoms": 0.5, "formation_energy_eV_per_atom": -1.483, "structure_is_from": "our own calculations"}, {"formula": "EuF3", "space_group": "P6_3cm", "share_of_atoms": 0.5, "formation_energy_eV_per_atom": -3.995, "structure_is_by_analogy": true}], "energy_above_that_mixture_meV_per_atom": 90}, "structure": {"cell": {"a": 5.346, "c": 15.156}, "sites": [["Eu", "3a", 0, 0, 0], ["Pd", "3b", 0, 0, 0.5], ["F", "18f", 0.0269, 0.372, 0.2452]], "relaxed_in": "r²SCAN", "before_relaxation": {"source": "a calculated one, made by putting other elements into a structure from the Materials Project or the Crystallography Open Database and relaxing it with the learned potential PET-OMat", "space_group": "R-3", "cell": {"a": 5.879, "c": 14.833}, "sites": [["Eu", "3a", 0, 0, 0], ["Pd", "3b", 0, 0, 0.5], ["F", "18f", 0.0247, 0.4382, 0.2446]]}}, "notes_on_the_results": {"notes": ["Through its 6 F, Eu shares corners with 6 Pd. Through its 6 F, Pd shares corners with 6 Eu.", "The formation energy is relative to distorted bcc Eu (antiferromagnetic in r²SCAN), fcc Pd (ferromagnetic in r²SCAN, unlike the real metal; the moments lower that metal by about 10 meV per Pd atom) and F₂ molecules.", "The EuF₃ in the mixture lies 3 meV per atom below a measured form, which is in space group Pnma (COD 1532444).", "The relaxed crystal is itself among the listed phases, one built by analogy with a form of CaPdF₆.", "Its Eu has a moment of about 6 μB, which marks it as trivalent, or nearly so. The real trivalent ion has no moment in its ground state, since its orbital moment, which is left out here, cancels its spin. r²SCAN also puts its one empty majority-spin 4f level at or just above the Fermi level, which closes any real gap or makes it far too narrow.", "A distortion to a lower symmetry strains the crystal by up to 2.5% and shifts atoms by up to 0.07 Å, which is averaged out in the structure that is given. Before that averaging, Pd has 6 F (4 at 1.95 and 2 at 2.10 Å); Eu has 6 F (2 at 2.20 and 4 at 2.30 Å).", "The band gap is indirect, from the zone-boundary point k = (0.5, 0, 0.5) to the zone-boundary point k = (0, 0.5, 1). Both edges of the gap belong to the majority spin. The least direct gap within one spin lies at a point near k = (0.35, −0.03, 1.11). Here k is in the reciprocal axes of the conventional cell."]}, "run_times": {"relaxation_and_ground_state": ["r²SCAN single point, 5 runs (8 atoms, spin-polarised): from 10 s (4×4×4 k-mesh) to 14 s (256 k-points, light settings) on 4 vCPUs (Intel Xeon), summing to 62 s.", "r²SCAN single point, 15 runs (spin-polarised): from 7 s (8 atoms, 9×9×9 k-mesh) to 39 s (16 atoms, 160 k-points) on 16 vCPUs, summing to 4.2 min.", "r²SCAN relaxation, 3 runs (spin-polarised): from 15 s (8 atoms, 320 k-points, 11 steps) to 47 s (16 atoms, 160 k-points, 7 steps) on 16 vCPUs, summing to 92 s.", "r²SCAN single point (8 atoms, 6×6×6 k-mesh, spin-polarised, light settings): 36 s on 4 vCPUs (Intel Xeon).", "r²SCAN single point with band energies, 3 runs (8 atoms, 294 k-points, spin-polarised): from 16 s (bands at 15 k-points) to 24 s (bands at 488 k-points) on 16 vCPUs (Intel Xeon), summing to 60 s.", "Together these used 1.9 vCPU-hours."]}}